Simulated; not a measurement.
{"material": "K₀.₅Ag₀.₅Ta₀.₇₅Nb₀.₂₅O₃/PbTiO₃ on SrTiO₃(001)", "family": "junctions of perovskite oxides", "design": {"substrate": "SrTiO3", "face": "001", "first": "K0.5Ag0.5Ta0.75Nb0.25O3", "second": "PbTiO3"}, "junction": "K₀.₅Ag₀.₅Ta₀.₇₅Nb₀.₂₅O₃/PbTiO₃ on SrTiO₃(001)", "structure": "perovskite", "substrate": "SrTiO₃", "face": "(001)", "method": {"program": "dft", "version": "0.2.0 for most permittivities and relaxations of superlattices", "settings": "PAW at 520 eV. Each layer is relaxed in r²SCAN as a strained bulk crystal. Its band edges are those of a dielectric-dependent hybrid, which is PBE0 with its share of exact exchange set once to the inverse of the layer's electronic permittivity in r²SCAN. r²SCAN adds the shifts from a finer k-mesh and from spin–orbit coupling. The potentials at the atoms of an r²SCAN superlattice line up the two layers, whose middles are held while the interfaces relax, and the barriers are the mean of its two interfaces'."}, "check_against_measurements": {"summary": "The barrier for holes was compared with five measured junctions (Schafranek et al., 2011; Treske et al., 2015; Baniecki et al., 2017; Kim et al., 2019; Hoffmann et al., 2026), which are too few for a verdict. Two of the five are photoemission values that their authors think 0.3 and 0.4 eV too small, and two more junctions were left out since laboratories disagree. Its mean error was 0.58 eV in a value, more than the measured values' mean size of 0.34 eV, and 0.43 eV in a change between two junctions, which beats predicting no change (0.73 eV) only through one of the five. Two barriers calculated as 1.1 eV were measured as 0.16 and 0.30 eV, and one calculated as −0.54 eV as 0.15 eV. HSE06, which hadn't been chosen beforehand, did better on the same five, with 0.37 eV in a value and 0.16 eV in a change. The barrier for electrons did worse than predicting no change, with a mean error of 1.2 eV on six junctions, whose values were derived from valence offsets and gaps, or from tunnelling fits that their authors call underestimates (Kim et al., 2017 and 2019; Cho et al., 2021). Alloys and the gaps are unchecked.", "properties": {"barrier for holes": {"bar": "missed, with too few cases, an error in a change of 0.43 eV, against a bar of 0.35 and 0.73 for predicting no change, and an error in a value of 0.58 eV, against a bar of 0.17", "least_change_taken_as_resolved": "0.75 eV"}}, "failed": {"barrier for electrons": "an error in a change of 0.83 eV, against a bar of 0.13 and 0.27 for predicting no change"}}, "warnings": "An alloy is one small ordered cell, the interfaces are undoped, and the atoms don't vibrate. Whether a layer could be grown, or would relax its strain, separate or take another structure, is untested. Each bulk layer keeps a centre of inversion, so a ferroelectric is calculated unpolarised. The superlattice's free planes can polarise. In five junctions with a titanate, barring their moves in the plane changed the r²SCAN line-up by up to 0.05 eV. Relaxed in the DFT code's r²SCAN, eleven alloys' lattice constants lay from 0.1% below to 0.8% above the interpolated ones, so an alloy's strains can be out by that much. Two B cations in equal amounts are in rock-salt order, whose gap may be far from a random alloy's. The layers share an AO plane at one interface and a BO₂ plane at the other, and the barriers are the mean of the two. Those planes leave no charge even where the cations' valences differ, so any electron gas is left out.", "definitions": "The barrier for electrons is the second layer's conduction edge less the first's, and that for holes is the first's valence edge less the second's. Of the four methods, the last is the result, and the only one that the check against measurements speaks of. The substrate only sets the lattice in the plane. Strain is positive under tension, against a lattice that in an alloy is interpolated linearly between calculated ones.", "barriers_from_the_first_layer_into_the_second_eV": {"r²SCAN": {"electrons": 0.061, "holes": -0.326}, "HSE06": {"electrons": 0.247, "holes": -0.743}, "dielectric-dependent hybrid": {"electrons": 0.028, "holes": -0.82}, "that hybrid with spin–orbit coupling": {"electrons": 0.023, "holes": -0.776}}, "calculated_alignment": "between straddling and staggered, as one barrier is under 0.1 eV", "layers": [{"material": "K₀.₅Ag₀.₅Ta₀.₇₅Nb₀.₂₅O₃", "is_an_ordered_model_of_an_alloy": true, "strains_along_the_cell_vectors_in_the_plane_percent": [-1.36, -1.36], "principal_strains_in_the_plane_percent": [-1.36, -1.36], "strain_along_the_growth_percent": 0.89, "mean_bonds_A": {"Ta–O": 1.978, "Nb–O": 1.98}, "mean_B_O_B_angles_degrees": {"in the plane": 167.2, "across the plane": 169.9}, "electronic_permittivity_r2scan": 5.57, "share_of_exact_exchange": 0.18, "orbitals_of_the_edges_r2scan": {"valence": {"O 2p": 0.477, "Ag 4d": 0.523}, "conduction": {"O 2p": 0.007, "Ta 5d": 0.418, "Nb 4d": 0.564, "Ag 4d": 0.009}}, "gap_eV": {"r²SCAN": 2.074, "HSE06": 3.116, "dielectric-dependent hybrid": 3.234, "that hybrid with spin–orbit coupling": 3.162}, "structure_before_relaxing_A": {"symbols": ["O", "O", "O", "O", "O", "O", "O", "O", "O", "O", "O", "O", "Ta", "Ta", "Ta", "Nb", "K", "Ag", "K", "Ag"], "cell": [[5.524, 0.0, 0.0], [0.0, 5.524, 0.0], [0.0, 0.0, 7.984192]], "positions": [[1.2429, 1.5191, -0.19962], [4.0049, 1.2429, 0.19962], [1.5191, 4.2811, -0.19962], [4.2811, 4.0049, 0.19962], [0.276179, 0.0, 1.996048], [2.485821, 2.762, 1.996048], [1.2429, 1.5191, 4.191716], [4.0049, 1.2429, 3.792476], [1.5191, 4.2811, 4.191716], [4.2811, 4.0049, 3.792476], [-0.276179, 0.0, 5.988144], [3.038179, 2.762, 5.988144], [0.0, 0.0, 0.0], [2.762, 2.762, 0.0], [0.0, 0.0, 3.992096], [2.762, 2.762, 3.992096], [2.762, 0.0, 1.996048], [0.0, 2.762, 1.996048], [2.762, 0.0, 5.988144], [0.0, 2.762, 5.988144]]}, "structure_after_relaxing_A": {"symbols": ["O", "O", "O", "O", "O", "O", "O", "O", "O", "O", "O", "O", "Ta", "Ta", "Ta", "Nb", "K", "Ag", "K", "Ag"], "cell": [[5.524, 0.0, 0.0], [0.0, 5.524, 0.0], [0.000807, -3.1e-05, 7.98984]], "positions": [[1.257333, 1.504802, 7.805803], [4.016158, 1.253371, 0.000851], [1.50865, 4.270598, 7.988989], [4.267474, 4.019168, 0.184037], [0.092579, 0.148904, 1.998424], [2.611282, 2.670174, 1.994771], [1.252537, 1.50884, 4.179627], [4.012398, 1.250526, 3.99418], [1.51241, 4.273443, 3.99566], [4.27227, 4.015129, 3.810214], [5.432228, -0.148934, 5.991417], [2.913525, 2.853795, 5.99507], [-0.0, -0.0, -0.0], [2.762, 2.762, -0.0], [0.000404, -1.5e-05, 3.99492], [2.762404, 2.761985, 3.99492], [2.784867, -0.023183, 2.000052], [0.017452, 2.746694, 2.000625], [2.73994, 0.023152, 5.989789], [-0.016645, 2.777275, 5.989215]]}}, {"material": "PbTiO₃", "is_an_ordered_model_of_an_alloy": false, "strains_along_the_cell_vectors_in_the_plane_percent": [-0.72, -0.72], "principal_strains_in_the_plane_percent": [-0.72, -0.72], "strain_along_the_growth_percent": 0.75, "mean_bonds_A": {"Ti–O": 1.966}, "mean_B_O_B_angles_degrees": {"in the plane": 171.3, "across the plane": 179.8}, "electronic_permittivity_r2scan": 7.59, "share_of_exact_exchange": 0.132, "orbitals_of_the_edges_r2scan": {"valence": {"O 2p": 0.729, "Pb 6s": 0.269}, "conduction": {"Ti 3d": 0.999}}, "gap_eV": {"r²SCAN": 1.809, "HSE06": 2.621, "dielectric-dependent hybrid": 2.442, "that hybrid with spin–orbit coupling": 2.41}, "structure_before_relaxing_A": {"symbols": ["O", "O", "O", "O", "O", "O", "O", "O", "O", "O", "O", "O", "Ti", "Ti", "Ti", "Ti", "Pb", "Pb", "Pb", "Pb"], "cell": [[5.524, 0.0, 0.0], [0.0, 5.524, 0.0], [0.0, 0.0, 7.903139]], "positions": [[1.2429, 1.5191, -0.197571], [4.0049, 1.2429, 0.197571], [1.5191, 4.2811, -0.197571], [4.2811, 4.0049, 0.197571], [0.276211, 0.0, 1.975785], [2.485789, 2.762, 1.975785], [1.5191, 1.2429, 4.14914], [4.2811, 1.5191, 3.753999], [1.2429, 4.0049, 4.14914], [4.0049, 4.2811, 3.753999], [-0.276211, 0.0, 5.927354], [3.038211, 2.762, 5.927354], [0.0, 0.0, 0.0], [2.762, 2.762, 0.0], [0.0, 0.0, 3.951569], [2.762, 2.762, 3.951569], [2.762, 0.0, 1.975785], [0.0, 2.762, 1.975785], [2.762, 0.0, 5.927354], [0.0, 2.762, 5.927354]]}, "structure_after_relaxing_A": {"symbols": ["O", "O", "O", "O", "O", "O", "O", "O", "O", "O", "O", "O", "Ti", "Ti", "Ti", "Ti", "Pb", "Pb", "Pb", "Pb"], "cell": [[5.524, 0.0, 0.0], [0.0, 5.524, 0.0], [0.0, -0.000672, 7.927784]], "positions": [[1.275947, 1.485381, 7.925175], [4.037947, 1.275946, 0.002609], [1.486053, 4.247381, 7.925175], [4.248053, 4.037946, 0.002609], [0.004009, -0.000168, 1.981946], [2.757991, 2.761832, 1.981946], [1.486053, 1.27561, 3.966501], [4.248053, 1.485717, 3.961283], [1.275947, 4.03761, 3.966501], [4.037947, 4.247717, 3.961283], [5.519991, -0.000504, 5.945838], [2.766009, 2.761496, 5.945838], [-0.0, -0.0, -0.0], [2.762, 2.762, -0.0], [0.0, -0.000336, 3.963892], [2.762, 2.761664, 3.963892], [2.761705, -0.000168, 1.981946], [0.000295, 2.761832, 1.981946], [2.762295, -0.000504, 5.945838], [-0.000295, 2.761496, 5.945838]]}}], "superlattice": {"thicknesses_A": {"K₀.₅Ag₀.₅Ta₀.₇₅Nb₀.₂₅O₃": 22.0, "PbTiO₃": 25.8}, "atoms_held": [1, 3, 6, 8, 11, 14, 17, 20, 23, 26, 29, 31, 34, 36, 39, 42, 45, 48, 51, 53, 56, 59, 63, 66, 70, 73, 76, 79, 82, 85, 89, 92, 95, 98, 102, 105, 108, 111, 115, 118], "structure_before_relaxing_A": {"symbols": ["O", "O", "O", "O", "O", "O", "O", "O", "O", "O", "O", "O", "O", "O", "O", "O", "O", "O", "O", "O", "O", "O", "O", "O", "O", "O", "O", "O", "O", "O", "O", "O", "O", "Ta", "Ta", "Ta", "Ta", "Ta", "Ta", "Ta", "Ta", "Nb", "Nb", "Nb", "K", "K", "K", "Ag", "Ag", "Ag", "K", "K", "Ag", "Ag", "Ag", "O", "O", "O", "O", "O", "O", "O", "O", "O", "O", "O", "O", "O", "O", "O", "O", "O", "O", "O", "O", "O", "O", "O", "O", "O", "O", "O", "O", "O", "O", "O", "O", "O", "O", "O", "O", "O", "O", "O", "Ti", "Ti", "Ti", "Ti", "Ti", "Ti", "Ti", "Ti", "Ti", "Ti", "Ti", "Ti", "Ti", "Pb", "Pb", "Pb", "Pb", "Pb", "Pb", "Pb", "Pb", "Pb", "Pb", "Pb", "Pb", "Pb"], "cell": [[5.524, 0.0, 0.0], [0.0, 5.524, 0.0], [0.002219, -0.002269, 47.737358]], "positions": [[1.258745, 1.502564, 47.553321], [1.257333, 1.504802, 7.805803], [1.25814, 1.504771, 15.795643], [4.016965, 1.25334, 7.990691], [4.017772, 1.253309, 15.980531], [1.510062, 4.26836, 47.736507], [1.50865, 4.270598, 7.988989], [1.509457, 4.270567, 15.978829], [4.268281, 4.019137, 8.173877], [4.269088, 4.019106, 16.163717], [0.092579, 0.148904, 1.998424], [0.093386, 0.148873, 9.988264], [0.094193, 0.148842, 17.978104], [2.611282, 2.670174, 1.994771], [2.612089, 2.670143, 9.984611], [2.612896, 2.670112, 17.974451], [1.252537, 1.50884, 4.179627], [1.253344, 1.508809, 12.169467], [1.254151, 1.508778, 20.159307], [4.012398, 1.250526, 3.99418], [4.013205, 1.250495, 11.98402], [4.014012, 1.250464, 19.97386], [1.51241, 4.273443, 3.99566], [1.513217, 4.273412, 11.9855], [1.514024, 4.273381, 19.97534], [4.27227, 4.015129, 3.810214], [4.273077, 4.015098, 11.800054], [4.273884, 4.015067, 19.789894], [5.432228, 5.375066, 5.991417], [5.433035, 5.375035, 13.981257], [2.913525, 2.853795, 5.99507], [2.914332, 2.853764, 13.98491], [2.915139, 2.853733, 21.97475], [-0.0, -0.0, -0.0], [0.000807, -3.1e-05, 7.98984], [0.001614, -6.2e-05, 15.97968], [2.762807, 2.761969, 7.98984], [2.763614, 2.761938, 15.97968], [0.000404, -1.5e-05, 3.99492], [0.001211, -4.6e-05, 11.98476], [0.002018, -7.7e-05, 19.9746], [2.762404, 2.761985, 3.99492], [2.763211, 2.761954, 11.98476], [2.764018, 2.761923, 19.9746], [2.784867, 5.500817, 2.000052], [2.785674, 5.500786, 9.989892], [2.786481, 5.500755, 17.979732], [0.017452, 2.746694, 2.000625], [0.018259, 2.746663, 9.990465], [0.019066, 2.746632, 17.980305], [2.73994, 0.023152, 5.989789], [2.740747, 0.023121, 13.979629], [5.507355, 2.777275, 5.989215], [5.508162, 2.777244, 13.979055], [5.508969, 2.777213, 21.968895], [1.278166, 1.4858, 23.951397], [1.278166, 1.485128, 31.879181], [1.278166, 1.484456, 39.806965], [4.040166, 1.275693, 23.956615], [4.040166, 1.275021, 31.884399], [4.040166, 1.274349, 39.812183], [4.037947, 1.275946, 0.002609], [1.488272, 4.2478, 23.951397], [1.488272, 4.247128, 31.879181], [1.488272, 4.246456, 39.806965], [4.250272, 4.037693, 23.956615], [4.250272, 4.037021, 31.884399], [4.250272, 4.036349, 39.812183], [4.248053, 4.037946, 0.002609], [0.006228, -0.000421, 25.935952], [0.006228, -0.001093, 33.863736], [0.006228, -0.001765, 41.79152], [2.76021, 2.761579, 25.935952], [2.76021, 2.760907, 33.863736], [2.76021, 2.760235, 41.79152], [1.488272, 1.275357, 27.920507], [1.488272, 1.274685, 35.848291], [1.488272, 1.274013, 43.776075], [4.250272, 1.485464, 27.915289], [4.250272, 1.484792, 35.843073], [4.250272, 1.48412, 43.770857], [1.278166, 4.037357, 27.920507], [1.278166, 4.036685, 35.848291], [1.278166, 4.036013, 43.776075], [4.040166, 4.247464, 27.915289], [4.040166, 4.246792, 35.843073], [4.040166, 4.24612, 43.770857], [5.52221, -8.5e-05, 21.97206], [5.52221, -0.000757, 29.899844], [5.52221, -0.001429, 37.827628], [5.52221, -0.002101, 45.755412], [2.768228, 2.761243, 29.899844], [2.768228, 2.760571, 37.827628], [2.768228, 2.759899, 45.755412], [0.002219, -0.000253, 23.954006], [0.002219, -0.000925, 31.88179], [0.002219, -0.001597, 39.809574], [2.764219, 2.761747, 23.954006], [2.764219, 2.761075, 31.88179], [2.764219, 2.760403, 39.809574], [2.762, 2.762, 0.0], [0.002219, -0.000589, 27.917898], [0.002219, -0.001261, 35.845682], [0.002219, -0.001933, 43.773466], [2.764219, 2.761411, 27.917898], [2.764219, 2.760739, 35.845682], [2.764219, 2.760067, 43.773466], [2.763924, -0.000421, 25.935952], [2.763924, -0.001093, 33.863736], [2.763924, -0.001765, 41.79152], [0.002514, 2.761579, 25.935952], [0.002514, 2.760907, 33.863736], [0.002514, 2.760235, 41.79152], [2.764514, -8.5e-05, 21.97206], [2.764514, -0.000757, 29.899844], [2.764514, -0.001429, 37.827628], [2.764514, -0.002101, 45.755412], [0.001924, 2.761243, 29.899844], [0.001924, 2.760571, 37.827628], [5.525924, 2.759899, 45.755412]]}, "structure_after_relaxing_A": {"symbols": ["O", "O", "O", "O", "O", "O", "O", "O", "O", "O", "O", "O", "O", "O", "O", "O", "O", "O", "O", "O", "O", "O", "O", "O", "O", "O", "O", "O", "O", "O", "O", "O", "O", "Ta", "Ta", "Ta", "Ta", "Ta", "Ta", "Ta", "Ta", "Nb", "Nb", "Nb", "K", "K", "K", "Ag", "Ag", "Ag", "K", "K", "Ag", "Ag", "Ag", "O", "O", "O", "O", "O", "O", "O", "O", "O", "O", "O", "O", "O", "O", "O", "O", "O", "O", "O", "O", "O", "O", "O", "O", "O", "O", "O", "O", "O", "O", "O", "O", "O", "O", "O", "O", "O", "O", "O", "Ti", "Ti", "Ti", "Ti", "Ti", "Ti", "Ti", "Ti", "Ti", "Ti", "Ti", "Ti", "Ti", "Pb", "Pb", "Pb", "Pb", "Pb", "Pb", "Pb", "Pb", "Pb", "Pb", "Pb", "Pb", "Pb"], "cell": [[5.524, 0.0, 0.0], [0.0, 5.524, 0.0], [0.002219, -0.002269, 47.737358]], "positions": [[1.399276, 1.415298, 47.636224], [1.257333, 1.504802, 7.805803], [1.259828, 1.504718, 15.787589], [4.016965, 1.25334, 7.990691], [4.019019, 1.256418, 15.979119], [1.429566, 4.180513, 47.6802], [1.50865, 4.270598, 7.988989], [1.505948, 4.269074, 15.97583], [4.268281, 4.019137, 8.173877], [4.266068, 4.024386, 16.160499], [0.077259, 0.099595, 2.016305], [0.093386, 0.148873, 9.988264], [0.098775, 0.16446, 17.974472], [2.645406, 2.708011, 2.005139], [2.612089, 2.670143, 9.984611], [2.604512, 2.675195, 17.972198], [1.254734, 1.502463, 4.158614], [1.253344, 1.508809, 12.169467], [1.192099, 1.582198, 20.14384], [4.005328, 1.224558, 3.989801], [4.013205, 1.250495, 11.98402], [3.962461, 1.206954, 19.990902], [1.536912, 4.285788, 4.005398], [1.513217, 4.273412, 11.9855], [1.600573, 4.369657, 20.004829], [4.315083, 3.975435, 3.833373], [4.273077, 4.015098, 11.800054], [4.326357, 3.976719, 19.767992], [5.432599, 5.374853, 5.998068], [5.433035, 5.375035, 13.981257], [2.913084, 2.847426, 5.998408], [2.914332, 2.853764, 13.98491], [2.897319, 2.907223, 21.947212], [-0.007839, -0.052025, 0.070563], [0.000807, -3.1e-05, 7.98984], [0.005647, 0.001148, 15.977215], [2.762807, 2.761969, 7.98984], [2.765719, 2.761449, 15.980486], [-0.029221, 0.008126, 4.027196], [0.001211, -4.6e-05, 11.98476], [0.007745, -0.060237, 19.967481], [2.73956, 2.785014, 3.983761], [2.763211, 2.761954, 11.98476], [2.748421, 2.697261, 19.982232], [2.769954, 5.503449, 1.969854], [2.785674, 5.500786, 9.989892], [2.796848, 5.484972, 17.960481], [0.000682, 2.741659, 1.951827], [0.018259, 2.746663, 9.990465], [0.012929, 2.732638, 17.967996], [2.732044, 0.030037, 5.997189], [2.740747, 0.023121, 13.979629], [5.50015, 2.765316, 5.988339], [5.508162, 2.777244, 13.979055], [5.494684, 2.707141, 22.105405], [1.326232, 1.480731, 23.85056], [1.278166, 1.485128, 31.879181], [1.31067, 1.500417, 39.785675], [4.105432, 1.389637, 23.972557], [4.040166, 1.275021, 31.884399], [4.111086, 1.379027, 39.820666], [4.167352, 1.439261, -0.003504], [1.442913, 4.25594, 23.952066], [1.488272, 4.247128, 31.879181], [1.474046, 4.27192, 39.792615], [4.135895, 4.192015, 24.048769], [4.250272, 4.037021, 31.884399], [4.206504, 4.135683, 39.812498], [4.140717, 4.156781, 0.057336], [0.050546, 0.109727, 25.92958], [0.006228, -0.001093, 33.863736], [0.054329, 0.084745, 41.789657], [2.702005, 2.813253, 25.926273], [2.76021, 2.760907, 33.863736], [2.753196, 2.847808, 41.78193], [1.367496, 1.437306, 27.953292], [1.488272, 1.274685, 35.848291], [1.382757, 1.436717, 43.805144], [4.174338, 1.460842, 27.9066], [4.250272, 1.484792, 35.843073], [4.199522, 1.466874, 43.750106], [1.387693, 4.195858, 27.92906], [1.278166, 4.036685, 35.848291], [1.413829, 4.217027, 43.789491], [4.108995, 4.22161, 27.883717], [4.040166, 4.246792, 35.843073], [4.131803, 4.220553, 43.733837], [5.428055, -0.110511, 21.944454], [5.507682, 0.052141, 29.90013], [5.52221, -0.001429, 37.827628], [5.488782, 0.055054, 45.758907], [2.774814, 2.826827, 29.900378], [2.768228, 2.760571, 37.827628], [2.845143, 2.861121, 45.735271], [-0.007845, -0.108037, 23.943137], [0.002219, -0.000925, 31.88179], [-0.006689, -0.0802, 39.793232], [2.759631, 2.649702, 23.954931], [2.764219, 2.761075, 31.88179], [2.746215, 2.678669, 39.818541], [2.737243, 2.686994, 0.093487], [0.00665, -0.103374, 27.913835], [0.002219, -0.001261, 35.845682], [-0.016717, -0.098753, 43.744722], [2.764263, 2.65214, 27.920604], [2.764219, 2.760739, 35.845682], [2.747748, 2.656637, 43.807932], [2.76549, -0.212884, 25.948651], [2.763924, -0.001093, 33.863736], [2.716759, -0.203975, 41.781747], [0.01443, 2.553563, 25.911438], [0.002514, 2.760907, 33.863736], [-0.043078, 2.569779, 41.780299], [2.765121, -0.119505, 22.140717], [2.770359, -0.140873, 29.905476], [2.764514, -0.001429, 37.827628], [2.724961, -0.198414, 45.718655], [0.007944, 2.621254, 29.896833], [0.001924, 2.760571, 37.827628], [5.458302, 2.594145, 45.731152]]}}, "run_times": ["r²SCAN relaxation of a strained layer in the DFT code, 4 runs (20 atoms): 42 to 98 s each on 16 vCPUs (AMD EPYC).", "r²SCAN bands and permittivity of a strained layer in the DFT code, 2 runs (20 atoms): 96 to 157 s each on 16 vCPUs (AMD EPYC, Intel Xeon).", "r²SCAN, HSE06, dielectric-dependent hybrid and spin–orbit levels of a strained layer in the DFT code, 2 runs (20 atoms): 142 to 191 s each on 16 vCPUs (AMD EPYC, Intel Xeon).", "r²SCAN relaxation of the superlattice (120 atoms): 664 s on 16 vCPUs (Intel Xeon)."]}